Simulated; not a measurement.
{"material": "amorphous Al₀.₉Hf₀.₁O₁.₅₅ on GaAs", "family": "amorphous insulators on silicon, germanium and other cubic channels", "design": {"channel": "GaAs", "host": "Al", "guest": "Hf", "share": 0.1, "nitrogen": 0}, "what": "one cell of amorphous Al₀.₉Hf₀.₁O₁.₅₅", "formula": "Al42Hf5O73", "method": "Quenched from the melt with the learned potential PET-MAD, which also gave the vibrations, and relaxed with its cell in r²SCAN (our DFT code). The gap with vibrations is from one snapshot, so its difference from the gap at rest is noisy. A gap is at Γ. It passes over one filled level for every 20 anions, and up to as many empty ones that are spread over fewer than ten atoms. Our DFT code is version 0.2.0, and VASP is version 6.6.1, in our patched build r10. PET-MAD gives forces in two ways, as the gradient of its energy and by a quicker direct prediction, which needn't agree with it. This cell was quenched with the gradient, and the glasses in the method's own check against measurements with the direct forces. The optical permittivity is from r²SCAN in VASP.", "check_against_measurements": {"summary": "This method failed its check, against internal photoemission from one group on 12 channels and photoemission from seven groups on silicon. Between channels, a change in the insulator's conduction edge over the channel's valence edge was 0.68 eV off (root mean square), where 0.5 was allowed and predicting no change gives 0.70. A change of insulator was 0.69 eV off for electrons, against 0.64, and 0.87 for holes, against 0.92. Without silica, both were about twice as far off as predicting no change. Against internal photoemission, the conduction edges of insulators other than silica lay 0.5 eV too low on silicon, on average, and 0.5 eV too high on germanium. Barriers for holes were 0.7 eV too high on average, and Al₂O₃'s and HfO₂'s on silicon 0.9 to 2.3 eV too high. Nine of the alloy channels weren't compared, SiGe among them. The channel's gap, which the barrier for electrons subtracts, is unchecked, as are the density, the permittivity and the bonds.", "properties": {}}, "caveats": ["By our own rule, a cell is partly crystallised if its cations' strongest Bragg peak is over half a perfect crystal's. Glassy ones have 0.15 to 0.4 of it, and some lie between.", "The hybrid's gaps of these glasses can miss those of real films by about 2 eV either way. Silica's is 9.9 eV against a measured 8.9 (Afanas'ev and Stesmans, 2000)."], "quench_ps": 14.1, "partly_crystallised": false, "density_g_cm3": 3.897, "optical_permittivity_zz": 2.902, "gap_ev": {"r2scan": 4.638, "hse06": 5.705, "dielectric_dependent_pbe0": 7.393, "dielectric_dependent_pbe0_with_vibrations": 7.092}, "cations": {"Al": {"anions_around": 4.69, "median_bond_angstrom": 1.824}, "Hf": {"anions_around": 6.2, "median_bond_angstrom": 2.069}}, "largest_force_left_ev_angstrom": 0.032, "structure_from_learned_potential": {"lattice_angstrom": [[11.139, 0.0, 0.0], [0.0, 11.139, 0.0], [0.0, 0.0, 11.139]], "sites_fractional": [["O", 0.5226, 0.4281, 0.6229], ["Al", 0.3504, 0.8832, 0.7806], ["O", 0.7113, 0.6153, 0.4895], ["O", 0.3385, 0.1981, 0.6774], ["Al", 0.866, 0.8608, 0.0856], ["O", 0.2548, 0.539, 0.9702], ["Al", 0.4788, 0.8531, 0.4991], ["O", 0.3016, 0.8726, 0.3938], ["O", 0.6824, 0.1386, 0.3193], ["Al", 0.8272, 0.9375, 0.8559], ["O", 0.1258, 0.7805, 0.5583], ["O", 0.8859, 0.6975, 0.633], ["O", 0.2454, 0.619, 0.448], ["Hf", 0.3979, 0.9621, 0.2273], ["O", 0.5418, 0.0151, 0.5989], ["O", 0.7271, 0.8133, 0.787], ["O", 0.0036, 0.9356, 0.132], ["O", 0.9542, 0.041, 0.843], ["Al", 0.8086, 0.3153, 0.6088], ["Al", 0.2206, 0.1593, 0.5703], ["O", 0.2333, 0.2651, 0.001], ["O", 0.8951, 0.5557, 0.841], ["O", 0.3314, 0.5723, 0.2355], ["O", 0.5383, 0.1789, 0.8003], ["O", 0.717, 0.3783, 0.4837], ["Al", 0.7154, 0.6952, 0.6295], ["Al", 0.615, 0.9177, 0.7147], ["O", 0.8987, 0.4537, 0.5786], ["Al", 0.2536, 0.1276, 0.0798], ["Al", 0.1443, 0.8503, 0.1416], ["O", 0.539, 0.4249, 0.1146], ["Al", 0.8229, 0.04, 0.603], ["O", 0.6738, 0.4044, 0.9154], ["Al", 0.5934, 0.6204, 0.3807], ["Al", 0.9804, 0.7134, 0.301], ["O", 0.7737, 0.9704, 0.0032], ["O", 0.2909, 0.1183, 0.4382], ["Al", 0.1674, 0.7601, 0.8741], ["O", 0.1254, 0.4125, 0.3013], ["Al", 0.8345, 0.9379, 0.3593], ["O", 0.1721, 0.7422, 0.0307], ["O", 0.3519, 0.786, 0.1872], ["O", 0.5225, 0.4749, 0.3737], ["Al", 0.6771, 0.2423, 0.8658], ["O", 0.7392, 0.0263, 0.7381], ["Al", 0.5639, 0.3673, 0.4821], ["O", 0.7727, 0.918, 0.2176], ["Al", 0.079, 0.0072, 0.7448], ["O", 0.3589, 0.8628, 0.6201], ["Al", 0.2718, 0.2066, 0.8435], ["Al", 0.9714, 0.8105, 0.5624], ["O", 0.9233, 0.8159, 0.4098], ["O", 0.4952, 0.9412, 0.8249], ["O", 0.8524, 0.1657, 0.1612], ["O", 0.9325, 0.0653, 0.3471], ["Al", 0.5674, 0.5129, 0.9926], ["Al", 0.9795, 0.2107, 0.8389], ["O", 0.3209, 0.5894, 0.6973], ["O", 0.4562, 0.6321, 0.0068], ["O", 0.5383, 0.213, 0.5071], ["O", 0.9506, 0.2793, 0.6961], ["O", 0.4825, 0.4839, 0.8409], ["Al", 0.9762, 0.4373, 0.2662], ["Al", 0.6168, 0.4534, 0.7551], ["O", 0.6883, 0.5946, 0.7489], ["O", 0.3451, 0.0945, 0.9337], ["O", 0.8912, 0.4743, 0.1308], ["Al", 0.3731, 0.5977, 0.8657], ["Hf", 0.3488, 0.4187, 0.6633], ["O", 0.1171, 0.1641, 0.1873], ["Al", 0.5022, 0.067, 0.9365], ["Al", 0.4931, 0.1561, 0.6516], ["Al", 0.8299, 0.1961, 0.3579], ["O", 0.5191, 0.993, 0.0977], ["O", 0.8888, 0.7954, 0.9338], ["O", 0.8231, 0.1788, 0.5276], ["O", 0.4727, 0.7186, 0.406], ["O", 0.6241, 0.1607, 0.9945], ["O", 0.0978, 0.6768, 0.762], ["O", 0.9328, 0.5693, 0.3508], ["Al", 0.2568, 0.4802, 0.3664], ["Al", 0.8179, 0.4965, 0.445], ["O", 0.1864, 0.9092, 0.8133], ["Al", 0.9832, 0.0833, 0.1939], ["Al", 0.1832, 0.4016, 0.9424], ["O", 0.7227, 0.6042, 0.0028], ["O", 0.9494, 0.9478, 0.6349], ["O", 0.3278, 0.7484, 0.8546], ["Hf", 0.6961, 0.072, 0.1352], ["O", 0.1123, 0.2558, 0.508], ["O", 0.8941, 0.7217, 0.1665], ["O", 0.0292, 0.3604, 0.9243], ["O", 0.1297, 0.1561, 0.7929], ["O", 0.5976, 0.8001, 0.6015], ["O", 0.742, 0.9709, 0.483], ["O", 0.8364, 0.2472, 0.9063], ["O", 0.1638, 0.0181, 0.6058], ["Al", 0.0375, 0.3642, 0.5908], ["Al", 0.3123, 0.7199, 0.3344], ["Al", 0.7882, 0.6056, 0.1499], ["Al", 0.1952, 0.6378, 0.607], ["O", 0.3425, 0.3568, 0.288], ["O", 0.2946, 0.3963, 0.5029], ["O", 0.5146, 0.9607, 0.375], ["O", 0.8869, 0.3429, 0.3487], ["O", 0.1018, 0.5045, 0.6281], ["O", 0.6806, 0.6109, 0.2551], ["O", 0.2494, 0.3629, 0.8025], ["Al", 0.6048, 0.0706, 0.4462], ["Al", 0.7841, 0.6815, 0.87], ["O", 0.2397, 0.9715, 0.1169], ["O", 0.702, 0.3193, 0.7201], ["Al", 0.3174, 0.6582, 0.0876], ["Al", 0.4504, 0.4519, 0.232], ["Al", 0.9778, 0.5837, 0.7076], ["Al", 0.2313, 0.8986, 0.53], ["Hf", 0.2253, 0.2303, 0.3208], ["Hf", 0.8595, 0.4215, 0.9577], ["O", 0.1281, 0.7518, 0.2682], ["O", 0.3483, 0.1396, 0.2091]]}, "structure_after_r2scan": {"lattice_angstrom": [[11.219, -0.134, -0.188], [-0.134, 11.255, 0.009], [-0.188, 0.009, 10.781]], "sites_fractional": [["O", 0.5223, 0.4309, 0.6139], ["Al", 0.3492, 0.8815, 0.7857], ["O", 0.6861, 0.6262, 0.5114], ["O", 0.3431, 0.2045, 0.6802], ["Al", 0.8713, 0.8577, 0.0919], ["O", 0.2551, 0.5382, 0.9672], ["Al", 0.471, 0.858, 0.4976], ["O", 0.3057, 0.8727, 0.392], ["O", 0.6881, 0.1324, 0.3152], ["Al", 0.8381, 0.9411, 0.8559], ["O", 0.1247, 0.7748, 0.5535], ["O", 0.878, 0.7005, 0.6407], ["O", 0.2472, 0.615, 0.4425], ["Hf", 0.4022, 0.9636, 0.2249], ["O", 0.549, 0.0253, 0.6012], ["O", 0.7285, 0.8172, 0.7894], ["O", 0.0087, 0.9325, 0.1453], ["O", 0.9648, 0.0529, 0.8472], ["Al", 0.8, 0.3216, 0.5933], ["Al", 0.212, 0.1502, 0.5885], ["O", 0.218, 0.2596, 0.9998], ["O", 0.8953, 0.5569, 0.8486], ["O", 0.3299, 0.5777, 0.226], ["O", 0.542, 0.1808, 0.798], ["O", 0.7165, 0.3868, 0.4549], ["Al", 0.7043, 0.7125, 0.647], ["Al", 0.6116, 0.9262, 0.7224], ["O", 0.8713, 0.472, 0.5893], ["Al", 0.2531, 0.1317, 0.0892], ["Al", 0.1497, 0.8492, 0.1394], ["O", 0.5501, 0.4366, 0.116], ["Al", 0.8202, 0.0372, 0.6077], ["O", 0.6807, 0.4068, 0.9152], ["Al", 0.5823, 0.6239, 0.3855], ["Al", 0.9885, 0.7083, 0.3079], ["O", 0.788, 0.9726, 0.0055], ["O", 0.299, 0.112, 0.4602], ["Al", 0.1618, 0.7518, 0.8647], ["O", 0.1216, 0.4194, 0.297], ["Al", 0.8357, 0.9266, 0.3669], ["O", 0.1662, 0.7391, 0.0257], ["O", 0.3455, 0.7906, 0.1774], ["O", 0.5091, 0.4823, 0.3683], ["Al", 0.6812, 0.2452, 0.8596], ["O", 0.7423, 0.0294, 0.7471], ["Al", 0.5637, 0.3705, 0.4696], ["O", 0.7739, 0.9084, 0.2194], ["Al", 0.0786, 0.0051, 0.7462], ["O", 0.3559, 0.8724, 0.622], ["Al", 0.2739, 0.2112, 0.8441], ["Al", 0.9723, 0.8061, 0.5732], ["O", 0.9258, 0.8081, 0.4139], ["O", 0.4928, 0.9447, 0.8324], ["O", 0.8658, 0.1667, 0.1815], ["O", 0.9348, 0.0536, 0.3658], ["Al", 0.5728, 0.5224, 0.9882], ["Al", 0.9817, 0.2188, 0.8212], ["O", 0.3138, 0.5784, 0.6899], ["O", 0.4572, 0.634, 0.0036], ["O", 0.5376, 0.2182, 0.4958], ["O", 0.9467, 0.2778, 0.6681], ["O", 0.4855, 0.4851, 0.8371], ["Al", 0.9713, 0.4309, 0.285], ["Al", 0.6195, 0.4576, 0.7515], ["O", 0.6845, 0.6018, 0.7619], ["O", 0.3511, 0.1076, 0.9395], ["O", 0.8819, 0.4615, 0.1446], ["Al", 0.3717, 0.5926, 0.8577], ["Hf", 0.3504, 0.4126, 0.6523], ["O", 0.1269, 0.1587, 0.2084], ["Al", 0.5051, 0.0769, 0.9372], ["Al", 0.4911, 0.1614, 0.6432], ["Al", 0.8386, 0.1859, 0.3585], ["O", 0.5264, 0.9972, 0.0972], ["O", 0.8979, 0.7995, 0.9348], ["O", 0.792, 0.1718, 0.5274], ["O", 0.4692, 0.7249, 0.3977], ["O", 0.6361, 0.1645, 0.996], ["O", 0.0939, 0.6599, 0.7513], ["O", 0.9331, 0.566, 0.3635], ["Al", 0.2575, 0.4825, 0.3506], ["Al", 0.7939, 0.531, 0.4483], ["O", 0.184, 0.9047, 0.8144], ["Al", 0.9935, 0.0777, 0.212], ["Al", 0.1833, 0.4008, 0.9395], ["O", 0.7206, 0.6136, 0.0136], ["O", 0.9424, 0.9407, 0.6496], ["O", 0.3221, 0.742, 0.8493], ["Hf", 0.703, 0.0663, 0.1349], ["O", 0.1241, 0.2478, 0.5031], ["O", 0.8965, 0.7152, 0.1707], ["O", 0.0302, 0.3629, 0.9084], ["O", 0.1369, 0.1601, 0.765], ["O", 0.5816, 0.8074, 0.6127], ["O", 0.7422, 0.9572, 0.4881], ["O", 0.8408, 0.2498, 0.894], ["O", 0.1495, 0.0071, 0.5982], ["Al", 0.0239, 0.3556, 0.5454], ["Al", 0.3065, 0.7212, 0.3286], ["Al", 0.7909, 0.5971, 0.1627], ["Al", 0.1844, 0.6267, 0.5986], ["O", 0.3329, 0.36, 0.2572], ["O", 0.3019, 0.386, 0.4809], ["O", 0.518, 0.9636, 0.3764], ["O", 0.9256, 0.3222, 0.3943], ["O", 0.0869, 0.4956, 0.5997], ["O", 0.7067, 0.5933, 0.2926], ["O", 0.2576, 0.365, 0.8029], ["Al", 0.614, 0.0744, 0.4495], ["Al", 0.7903, 0.6828, 0.8762], ["O", 0.239, 0.9749, 0.1114], ["O", 0.6984, 0.3257, 0.71], ["Al", 0.3157, 0.6622, 0.0766], ["Al", 0.444, 0.4569, 0.2175], ["Al", 0.9629, 0.5694, 0.6961], ["Al", 0.2278, 0.8975, 0.5258], ["Hf", 0.2418, 0.2312, 0.342], ["Hf", 0.8644, 0.4179, 0.9585], ["O", 0.1335, 0.7492, 0.2697], ["O", 0.3566, 0.1365, 0.2193]]}, "run_times": ["r²SCAN and HSE06 on the channel's crystal in our DFT code (8 atoms): 46 s on 16 vCPUs (Intel Xeon).", "melt and quench of the insulator on the channel with PET-MAD, 10 runs (253 atoms): 1,034 to 4,592 s each on 16 vCPUs (AMD EPYC).", "r²SCAN relaxation of the stack in our DFT code, 10 runs (253 atoms): 225 to 399 s each on 16 vCPUs (AMD EPYC, Intel Xeon).", "melt, quench and vibrations of the glass with PET-MAD, on its energy's gradient, 6 runs (120 atoms): 5,559 to 5,728 s each on 4 vCPUs (AMD EPYC).", "r²SCAN relaxation of the glass in our DFT code, 6 runs (120 atoms): 136 to 316 s each on 16 vCPUs (AMD EPYC, Intel Xeon).", "levels of the glass in our DFT code, once with HSE06 and twice with dielectric-dependent PBE0, 6 runs (120 atoms): 265 to 451 s each on 16 vCPUs (AMD EPYC, Intel Xeon)."]}